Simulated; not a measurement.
{"formula": "VSe4Br", "space_group": "C2/c", "property": "spin–orbit splittings at the band edges", "method": {"name": "r²SCAN with spin–orbit coupling", "program": "dft", "known_error": "In our tests on 11 semiconductors with no atom heavier than tellurium, r²SCAN's split-off energies were typically 5% under the measured ones (in Carrier and Wei, arXiv:cond-mat/0403409), while its gaps are usually too narrow, and its spin splittings have had only one test against measurement (Sakano et al., arXiv:1205.3005)."}, "notes": ["The bands, and so the gap, were made self-consistent with spin–orbit coupling, with no atom moved.", "The crystal has an inversion, which with time reversal keeps every level twofold, so no band's spins are split.", "Coordinates of k are in the reciprocal axes of the conventional cell."], "caution": "The crystal's structure or ground state is in some doubt; see the notes after the results.", "values": {"r²SCAN_gap_without_the_coupling_eV": 0.34, "r²SCAN_gap_with_the_coupling_eV": 0.33, "valence_top_at": "zone-boundary point k = (0, 1, 0)", "conduction_bottom_at": "near k = (0.04, 0, −0.17)", "valence_spin_splitting_meV": 0, "valence_spin_splitting_coefficient_α_eV_Å": 0, "conduction_spin_splitting_meV": 0, "conduction_spin_splitting_coefficient_α_eV_Å": 0}, "structure": {"cell": {"a": 8.211, "b": 12.36, "c": 6.084, "beta": 111.55}, "sites": [["V", "4e", 0, 0.0013, 0.25], ["Se", "8f", 0.0511, 0.1604, 0.5278], ["Se", "8f", 0.2327, 0.0788, 0.1143], ["Br", "4e", 0, 0.4114, 0.25]], "relaxed_in": "r²SCAN+rVV10", "starting_structure": "a calculated one from the Alexandria database"}, "ground_state": {"method": "r²SCAN+rVV10", "program": "dft", "energy_above_hull_meV_per_atom": 70, "magnetic_order": "none"}, "notes_on_the_results": {"notes": ["Without the coupling, neither edge is a threefold level that lies clear of the other bands, so no split-off energy is given.", "The remaining notes are on the crystal's structure and ground state.", "In r²SCAN+rVV10, a gap as narrow as this crystal's is often half the real one, or less."]}, "run_times": {"this_property": ["r²SCAN single point, 2 runs (12 atoms): 21 s (36 k-points) and 51 s (150 k-points) on 4 vCPUs (Intel Xeon).", "r²SCAN single point with band energies (12 atoms, 80 k-points, bands at 174 k-points): 26 s on 16 vCPUs (Intel Xeon).", "r²SCAN single point with band energies, 2 runs (12 atoms, 80 k-points): 36 s (bands at 35 k-points) and 37 s (bands at 10 k-points) on 4 vCPUs (Intel Xeon).", "r²SCAN+SOC single point with band energies (12 atoms, 60 k-points, with a search for the band edges over many further k-points): 37 s on 16 vCPUs (Intel Xeon).", "Together these used 26 vCPU-minutes."]}}